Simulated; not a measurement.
{"formula": "In3Bi2", "space_group": "C2/c", "property": "plasma frequency and Fermi velocity", "method": {"name": "r²SCAN+rVV10", "program": "The DFT code and BoltzTraP2 26.3.1", "known_error": "In our tests on 28 metals, its plasma frequencies missed the measured ones by 13% in the median and were mostly too high, most of all in the magnets Fe and FeSn, at 1.7 and 2.6 times the measured."}, "notes": ["BoltzTraP2 interpolated the bands from 4227 irreducible k-points. The sums over the Fermi surface are at 300 K, without spin–orbit coupling. The plasma frequency is Drude's, unscreened. All electrons are taken to have one mean free path λ, which isn't calculated. Correlations that make electrons heavier are left out."], "values": {"plasma_frequency_eV": 4.14, "rms_fermi_velocity_1e5_m_per_s": 7.14, "resistivity_times_mean_free_path_1e-16_ohm_m2": 22.4, "lowest_plasma_frequency_eV": 3.4, "highest_plasma_frequency_eV": 5.06, "resistivity_times_mean_free_path_along_best_axis_1e-16_ohm_m2": 15.5, "resistivity_times_mean_free_path_along_worst_axis_1e-16_ohm_m2": 33.3}, "structure": {"cell": {"a": 11.365, "b": 9.11, "c": 7.47, "beta": 127.55}, "sites": [["In", "4e", 0, 0.005, 0.25], ["In", "8f", 0.1682, 0.3983, 0.5064], ["Bi", "8f", 0.1097, 0.2841, 0.0637]], "relaxed_in": "r²SCAN+rVV10", "starting_structure": "a calculated one from the Alexandria database"}, "ground_state": {"method": "r²SCAN+rVV10", "program": "dft", "energy_above_hull_meV_per_atom": 69, "magnetic_order": "none"}, "notes_on_the_results": {"notes": ["The plasma frequency is 5.06 eV along b, 3.77 at 16° from c and 3.40 at 16° from the normal to the bc plane, with a root mean square of 4.14. On their own k-mesh, these sums have 0.39 states per eV and atom at the Fermi level.", "The resistivity times λ is 15.5 × 10⁻¹⁶ Ω m² along b, 25.3 at 11° from c and 33.3 at 11° from the normal to the bc plane, with a harmonic mean of 22.4."]}, "run_times": {"this_property": ["r²SCAN+rVV10 single point with band energies, 10 runs (10 atoms, 180 k-points): from 10 s (bands at 70 k-points) to 87 s (bands at 2,114 k-points) on 16 vCPUs (AMD EPYC), summing to 6.3 min.", "BoltzTraP2, band interpolation and Boltzmann transport, 4 runs (10 atoms): from 6 s (5 bands, 70 irreducible k-points) to 20 s (6 bands, 1,459 irreducible k-points) on 4 vCPUs (Intel Xeon), summing to 47 s.", "BoltzTraP2, band interpolation and Boltzmann transport (10 atoms, 6 bands, 4,227 irreducible k-points): 2.1 min on 32 vCPUs (AMD EPYC).", "Together these used 2.9 vCPU-hours."]}}